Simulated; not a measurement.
{"formula": "ZrV2O7", "space_group": "Pa-3", "property": "a calculation that gave no result", "of": {"calculation": "a search for hops in a learned potential", "settings": {"ion": "O", "by": "vacancy"}}, "method": {"name": "a search for hops in a learned potential, for the crystal as relaxed in r²SCAN", "program": "UPET 0.3.1, and the DFT code"}, "notes": ["The remaining notes are on the crystal's structure and ground state.", "In our tests on thirteen oxides of pentavalent V, the gap in r²SCAN was from 13% narrower than the measured one to 30% wider, and more often wider."], "structure": {"cell": {"a": 8.914}, "sites": [["Zr", "4a", 0, 0, 0], ["V", "8c", 0.3858, 0.3858, 0.3858], ["O", "4b", 0.5, 0.5, 0.5], ["O", "24d", 0.0636, 0.7051, 0.4082]], "relaxed_in": "r²SCAN", "starting_structure": "a calculated one from the Materials Project"}, "ground_state": {"method": "r²SCAN", "program": "dft", "energy_above_hull_meV_per_atom": 0, "magnetic_order": "none"}, "notes_on_the_results": {"notes": ["No barrier is given for O by vacancies, since the search in the learned potential failed to reach the saddle of a hop that may decide the barrier, and a second search, in PET-OMat, gave no sound path either. So DFT had no sound path to calculate. The search ran in the learned potential PET-MAD, in a supercell of 80 atoms that repeats every 12.6 Å, with the crystal's lattice held. The vacancy and its saddles were then relaxed again in a cell of 320 atoms (17.8 Å), whose energies are given. The potential has no notion of charge. The vacancy is split, with one O between two empty sites, O2 and O2, that lie 5.56 Å apart (that O has 2 V at 1.86 Å and 1 Zr at 2.32 Å, and 1 atom of V has moved 1.5 Å). It is 1.66 eV higher at O2 and 3.20 eV higher at O1. Energies are counted from the vacancy's lowest form. The vacancy's lowest hops are one from the split form on O2/O2 to the split form on O2/O2, in which 3 atoms move, but not in step, by 2.76, 0.84 and 0.84 Å, with its saddle at 1.84 eV; one from the split form on O2/O2 to O2, in which 2 atoms move together, by 2.76 and 0.84 Å, at 1.89 eV in the smaller cell; one from O2 to O2, of 2.76 Å, at 1.91 eV in the smaller cell; one from O2 to O2, of 2.94 Å, at 1.96 eV; one from the split form on O2/O2 to the split form on O2/O2, in which 3 atoms move, but not in step, by 2.94, 0.84 and 0.84 Å, at 1.98 eV. A saddle that is given only for the smaller cell couldn't be followed into the larger. Of 19 candidate hops, 10 were followed to a saddle. The search dropped 2 of the 19 beforehand, for lying over about 8 eV halfway or for sliding to another resting place. As the potential relaxes them, without DFT, the hops that it followed to a saddle cross the crystal in all three directions at 1.96 eV, which is at best an upper limit. That figure doesn't count as a value. Halfway along, and roughly relaxed by the potential in the smaller cell, 2 hops whose saddles weren't reached lie at 0.81 eV (though its saddle is probably over 1.66) and 1.78 eV. The search broke down there, so that is no result. Every barrier, place, length and energy here, but the perfect crystal's, comes from structures that the learned potential relaxed and DFT didn't. Fixed settings of the search for hops, unless a run says otherwise: BFGS relaxes the defect's forms to 0.015 eV/Å or for 150 steps, whichever comes first. Each hop is first relaxed halfway along, in up to 5 of the roomiest ways past the atoms in between. Only hops that may bear on a barrier, and a few more, get a band, by one of those ways. Another way gets one only if its middle lies below that band's top, so a lower way can be missed. A band starts with 5 to 9 images between its ends, and has springs of 1 eV/Å² and the improved tangent. FIRE moves it to 0.3 eV/Å or for 25 steps, and then, with its top image climbing and looser limits for the others, to 0.04 eV/Å or for 80 steps. A band that passes a resting place is split there. A top image that hasn't settled is then moved on its own, by BFGS. A hop is given up if its ends relax to other places, if over 0.12 eV/Å is left on its top image, or if an atom jumps over 2.2 Å between images. In a larger cell BFGS relaxes each form and saddle to 0.01 eV/Å or for 110 steps, with a saddle kept from moving along its unstable mode, or along its band if none is found. It counts as lost there if its fastest atom's distance to one of its 4 nearest neighbours changes by over 0.3 Å. Any band still running 120 minutes into the search is stopped, and so is any relaxation at 180 minutes. Fixed settings of the denser bands in PET-MAD: up to 12 hops that still have no saddle, and may decide the easiest path or the barrier that was asked for, get such bands from two starts, and keep the lower. Those have 7 to 35 images between their ends, whatever number the run has set, and springs of 5 eV/Å². FIRE moves them whole for up to 250 steps, and only then do their top images climb, by BFGS. They are given up 220 minutes into the search, and in this potential the search's other two limits on time are 180 minutes longer than usual. Within one search, any second potential only recalculates the energies, with no atom moved, and its figures aren't given here."]}, "run_times": {"this_calculation": ["The learned potential PET-MAD, relaxations and nudged elastic bands for a vacancy's hops, then single points of the smaller cell in PET-OMat (79 atoms, at least 10 paths, minima and saddles relaxed again with 319 atoms): 62 min on 16 vCPUs (Intel Xeon).", "The learned potential PET-OMat, relaxations and nudged elastic bands for a vacancy's hops, unfinished (79 atoms): 2.0 min on 16 vCPUs (AMD EPYC).", "Together these used 17 vCPU-hours."]}}